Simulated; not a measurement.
{"formula": "Mo4Fe2Si5", "space_group": "Ibam", "property": "magnetic ground state among collinear orders", "method": {"name": "r²SCAN", "program": "dft", "known_error": "On metals of V to Ni other than oxides and halides in our tests, it told rightly whether a magnet has a net moment or is an antiferromagnet in 82 of 96, made strong magnets' net moments 14% too large on average, and gave moments to 13 of 22 that have no magnetic order. Its competing phases and elements may have used any of our builds. Put on one zero, their energies agreed within 0.13 meV per atom in nine of ten, but about one magnetic run in fifty ended in another state."}, "notes": ["The moments are spins alone, and a site's is that within a sphere whose radius is about 0.4 of its atom's shortest bond.", "A label such as Mo1 counts that element's sites, in the structure's order.", "r²SCAN puts the magnetic metals Cr, Fe and Co too low in energy beside many of their compounds, so one that has been made can seem unstable, most of all where that element is among its competing phases.", "Plain r²SCAN's moments in the antiferromagnetic metals that we tested were about right where the measured ones are large, but 1 to 2 μB too high where those are about 2 μB or less. Plain r²SCAN also gives moments, small or large, to many metals that have no magnetic order."], "caution": "Some of these results are doubtful; see the notes after them.", "values": {"magnetic_order": "antiferromagnetic", "kind_of_order_is_decided_in_this_method": true, "net_moment_μB_per_formula_unit": 0.0, "site_moments_μB": {"Mo1": [0.18, -0.18], "Mo2": [0.15, -0.15], "Fe": [2.29, -2.29]}, "list_of_orders": [{"order": "the ground state's order (spins opposed in none of the Fe–Fe pairs at 2.41 Å, all at 4.22 Å and none at 6.07 Å)", "energy_meV_per_magnetic_atom": -50}, {"order": "spins opposed in none of the Fe–Fe pairs at 2.41 Å, all at 4.22 Å and all at 6.07 Å", "energy_meV_per_magnetic_atom": -40}, {"order": "spins opposed in none of the Fe–Fe pairs at 2.41 Å, half at 4.22 Å and none at 6.07 Å", "energy_meV_per_magnetic_atom": -28}, {"order": "spins opposed in none of the Fe–Fe pairs at 2.41 Å, half at 4.22 Å and all at 6.07 Å", "energy_meV_per_magnetic_atom": -11.4}, {"order": "parallel spins", "energy_meV_per_magnetic_atom": 0}, {"order": "spins opposed in all of the Fe–Fe pairs at 2.41 Å, all at 4.22 Å and all at 6.07 Å", "energy_meV_per_magnetic_atom": 160}]}, "structure": {"cell": {"a": 7.664, "b": 15.649, "c": 4.837}, "sites": [["Mo", "8j", 0.1196, 0.1431, 0], ["Mo", "8j", 0.2453, 0.4371, 0], ["Fe", "8g", 0, 0.306, 0.25], ["Si", "4a", 0, 0, 0.25], ["Si", "8j", 0.0822, 0.5691, 0], ["Si", "8j", 0.2017, 0.7833, 0]], "relaxed_in": "r²SCAN", "starting_structure": "a calculated one from the Alexandria database"}, "ground_state": {"method": "r²SCAN", "program": "dft", "energy_above_hull_meV_per_atom": 58}, "notes_on_the_results": {"notes": ["By their coarse meshes of k-points, the list's energies can be several meV off.", "Spins are parallel out to 2.42 Å, and opposed in all of the Fe–Fe pairs at 4.21 Å and in none at 4.84 Å. The spins form alternating (100) layers, 3.8 Å apart.", "This is the lowest state found from 23 collinear starts. The list's distances and energies, per Fe, are from rougher runs with fewer k-points, on the structure relaxed from parallel spins. With the two compared states relaxed and with the full k-points, this state lies 53 meV per Fe below parallel spins. The list leaves out further states, from −6.7 up."]}}